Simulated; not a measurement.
{"material": "amorphous SiO₂/largely crystalline HfO₂ with an oxide layer of Ag", "family": "dipole layers between amorphous silica and largely crystalline hafnia", "design": {"dopant": "Ag", "codopant": null, "share": 50}, "added_cations_1e14_per_cm2": {"Ag": 7.26}, "method": "Learned potentials made this structure. NEP89 quenched the two films, and PET-MAD relaxed them, and then, with every mass set to 25 u, melted the middle of the stack at 5000 K, held it at 3200 K for 4.5 ps, cooled it to 1400 K in 9 ps and then to 100 K, and relaxed it. r²SCAN at 500 eV (PAW, Γ point, dipole correction) then relaxed it for up to 12 steps, towards 0.12 eV/Å. Atoms tagged 0 stayed where the potentials put them, and those tagged 2 moved as one body. The undoped stacks' and crystalline oxides' values were calculated beforehand in the DFT code, with the same PAW files. A threshold shift is the vacuum step of a blank, which is the same stack with a layer of HfO₂, less this stack's.", "check_against_measurements": "This method missed its check: for six elements, differences between mean shifts were 0.32 V off, where 0.25 was allowed and predicting no change gives 0.44. That supports a large change's direction, and not its size. The other quantities are unchecked. No measured shift was compared for Ag.", "limits": "There is no silicon channel, gate metal or fixed charge, and the layer was put at the interface by hand. The potentials have no explicit long-range electrostatics. PET-MAD's energies favour large dipoles more than r²SCAN's do, so it probably exaggerates differences between layers. The slab's free faces can set its gap. The melt's height is fixed by an assumed volume for each oxide, which the added thickness mostly repeats.", "note": "This is one small glass. Its step scatters from glass to glass by 0.6 to 1.2 V, depending on the layer, so only the mean of many is a prediction. A state's shares are as the DFT code divides it among the atoms, and another division would give other shares.", "zero_of_the_shifts": "The blank only adds HfO₂ to HfO₂, which should shift nothing, yet its vacuum step lies 0.26 ± 0.05 V from that of the stack with no layer, for an unknown cause. So the zero of these shifts is unsure by about that much, and those from the blank were mostly more negative than the measured ones.", "threshold_shift_of_all_cells_V": {"mean": -0.943, "standard_error": 0.082, "cells": 121, "mean_from_the_stack_with_no_layer": -0.669}, "r2SCAN": {"vacuum_step_hafnia_less_silica_eV": -0.495, "slab_gap_eV": 2.066, "highest_filled_state_shares": {"O": 0.36, "Si": 0.02, "Hf": 0.01, "Ag": 0.61}, "lowest_empty_state_shares": {"O": 0.36, "Si": 0.03, "Hf": 0.03, "Ag": 0.58}, "threshold_shift_V": -0.052, "largest_force_left_eV_per_angstrom": 0.107, "dopants": {"Ag": {"effective_coordination_number": 2.57, "oxygen_bond_angstrom": 2.198, "share_of_its_oxygens_on_Si": 0.57, "share_of_its_oxygens_on_Hf": 0.5}}, "Si_O_Si_bridges": 43, "oxygens_on_one_Si": 9, "O_O_bonds": 0}, "structure_from_the_learned_potentials": {"cell_angstrom": [10.5, 10.5, 28.0], "elements": "O O Si Si O O O O O Si O O O Si Si Si O O Si O Si O O Si O Si O Si O O O O O O O Si Si O Si O Si Si Si O O O Si Si O Si O O O O Si O O Si O O O O O O Si O O O O O Si O Hf O O O O Hf Hf Hf O O O O O Hf O Hf O Hf O O O O Hf Hf O O Hf O O O Hf Hf Hf O O O O Hf O O Hf O O Hf Hf O O O O O O O O Hf O Hf O O O O Hf O O O Hf Hf O Hf O O Hf O Ag O Ag O Ag Ag O Ag Ag Ag O Ag", "tags": "010111000101001111101011001110110110000000100001010000011011101101010011221212221111212121112222121211121222112221121122122111121112122122211212111111111111", "positions_angstrom": [[4.548, 9.423, 6.188], [9.834, 3.612, 9.276], [1.286, 8.733, 8.797], [0.642, 2.442, 9.707], [4.432, 9.752, 14.763], [3.884, 2.485, 10.875], [8.358, 1.677, 8.358], [8.595, 7.397, 7.651], [8.01, 4.345, 7.463], [4.729, 5.485, 9.957], [7.079, 8.586, 5.698], [0.14, 1.602, 10.912], [4.397, 6.359, 8.575], [4.321, 5.8, 7.078], [6.23, 6.903, 12.396], [3.948, 8.371, 14.035], [8.832, 8.608, 9.9], [8.203, 6.957, 15.574], [9.129, 4.665, 10.542], [0.946, 1.65, 8.34], [9.353, 7.325, 9.056], [2.76, 8.645, 8.109], [5.945, 1.442, 9.6], [2.755, 3.709, 11.177], [8.089, 6.135, 5.472], [7.242, 4.876, 6.119], [6.906, 8.238, 11.796], [4.714, 2.521, 9.468], [5.098, 7.375, 13.44], [6.336, 0.711, 5.216], [5.739, 6.146, 11.025], [10.341, 5.133, 11.486], [6.229, 2.314, 7.255], [7.26, 5.937, 13.234], [2.056, 3.478, 12.577], [0.662, 1.818, 6.729], [0.393, 9.435, 6.122], [3.767, 2.085, 8.19], [6.037, 2.273, 5.658], [2.039, 2.406, 6.153], [8.977, 3.139, 7.927], [6.831, 1.205, 8.256], [1.66, 8.72, 12.022], [0.237, 0.528, 5.823], [6.647, 10.227, 7.635], [4.456, 2.57, 5.517], [3.451, 2.866, 6.772], [8.425, 8.705, 11.477], [1.895, 8.942, 5.68], [10.388, 6.4, 12.519], [9.952, 2.892, 6.644], [6.951, 3.549, 5.146], [3.434, 4.455, 7.055], [9.718, 8.455, 5.529], [8.378, 7.651, 6.064], [5.269, 4.049, 9.362], [1.772, 3.545, 9.9], [3.227, 8.516, 6.535], [8.589, 10.177, 12.033], [9.875, 5.798, 13.933], [3.205, 8.886, 12.604], [3.613, 6.975, 6.208], [7.958, 3.806, 11.141], [3.44, 5.149, 10.889], [6.135, 9.835, 6.138], [8.739, 5.967, 9.693], [0.512, 7.299, 8.973], [9.337, 7.575, 12.185], [0.296, 9.447, 7.735], [5.799, 5.492, 6.512], [8.326, 5.754, 14.51], [1.564, 9.126, 10.396], [1.522, 0.262, 21.324], [5.357, 9.016, 20.845], [8.833, 5.099, 17.952], [0.154, 0.265, 22.797], [1.208, 5.499, 17.078], [9.359, 2.011, 22.424], [1.522, 7.262, 21.323], [9.359, 9.01, 22.427], [3.49, 2.348, 16.246], [3.089, 7.512, 15.1], [4.491, 0.234, 17.807], [6.847, 8.892, 17.433], [5.402, 7.265, 22.803], [7.779, 7.049, 17.52], [8.214, 0.261, 22.853], [5.088, 5.467, 18.667], [2.634, 2.012, 21.04], [0.067, 5.701, 18.736], [5.278, 1.986, 13.924], [7.048, 0.526, 15.737], [0.155, 7.264, 22.798], [8.214, 3.762, 22.851], [4.107, 9.01, 22.428], [6.771, 7.262, 21.329], [1.587, 8.854, 17.075], [0.107, 5.517, 20.84], [5.088, 1.038, 15.598], [7.882, 2.012, 21.041], [3.692, 5.314, 17.197], [9.521, 9.565, 16.822], [7.556, 3.771, 17.098], [1.522, 3.762, 21.323], [5.324, 9.085, 18.699], [8.214, 7.261, 22.854], [5.403, 0.264, 22.802], [7.883, 5.513, 21.04], [1.322, 7.133, 12.336], [5.152, 1.998, 18.744], [7.885, 9.011, 21.041], [5.403, 3.764, 22.803], [4.106, 5.511, 22.429], [9.412, 7.47, 18.612], [5.996, 2.434, 16.997], [4.107, 2.01, 22.43], [8.005, 0.173, 17.494], [6.46, 7.133, 19.226], [0.108, 9.016, 20.841], [5.356, 5.516, 20.846], [4.103, 7.56, 18.267], [0.154, 3.763, 22.796], [2.962, 3.762, 22.851], [6.588, 0.366, 19.2], [1.016, 3.792, 19.149], [0.005, 1.823, 18.742], [3.79, 3.472, 18.898], [6.772, 0.261, 21.33], [6.433, 3.769, 19.14], [8.72, 2.185, 17.664], [6.391, 5.537, 17.174], [2.962, 0.261, 22.852], [2.573, 7.114, 16.988], [0.107, 2.017, 20.838], [2.636, 9.012, 21.037], [1.352, 0.304, 19.206], [9.358, 5.512, 22.425], [6.77, 3.762, 21.329], [5.356, 2.017, 20.845], [2.403, 3.69, 17.432], [1.388, 7.258, 19.155], [2.961, 7.261, 22.85], [0.235, 9.109, 18.568], [2.634, 5.512, 21.039], [1.883, 0.346, 16.061], [1.019, 2.217, 17.102], [2.843, 2.937, 14.378], [8.008, 4.309, 15.201], [6.676, 3.285, 12.975], [8.365, 1.709, 11.481], [0.757, 9.668, 12.953], [3.982, 0.706, 12.564], [10.261, 9.43, 14.833], [1.177, 1.293, 12.899], [9.357, 0.132, 19.043], [7.789, 0.087, 13.886]]}, "structure_after_r2SCAN": {"cell_angstrom": [10.5, 10.5, 28.0], "elements": "O O Si Si O O O O O Si O O O Si Si Si O O Si O Si O O Si O Si O Si O O O O O O O Si Si O Si O Si Si Si O O O Si Si O Si O O O O Si O O Si O O O O O O Si O O O O O Si O Hf O O O O Hf Hf Hf O O O O O Hf O Hf O Hf O O O O Hf Hf O O Hf O O O Hf Hf Hf O O O O Hf O O Hf O O Hf Hf O O O O O O O O Hf O Hf O O O O Hf O O O Hf Hf O Hf O O Hf O Ag O Ag O Ag Ag O Ag Ag Ag O Ag", "tags": "010111000101001111101011001110110110000000100001010000011011101101010011221212221111212121112222121211121222112221121122122111121112122122211212111111111111", "positions_angstrom": [[4.548, 9.423, 6.188], [9.861, 3.632, 9.242], [1.286, 8.733, 8.797], [0.692, 2.499, 9.693], [4.596, 9.797, 14.575], [3.867, 2.529, 10.848], [8.358, 1.677, 8.358], [8.595, 7.397, 7.651], [8.01, 4.345, 7.463], [4.78, 5.503, 9.934], [7.079, 8.586, 5.698], [0.239, 1.715, 10.937], [4.397, 6.359, 8.575], [4.321, 5.8, 7.078], [6.339, 6.967, 12.278], [4.071, 8.431, 13.869], [8.866, 8.674, 9.815], [8.272, 7.07, 15.348], [9.166, 4.698, 10.502], [0.946, 1.65, 8.34], [9.361, 7.345, 9.045], [2.76, 8.645, 8.109], [5.938, 1.446, 9.593], [2.762, 3.775, 11.132], [8.089, 6.135, 5.472], [7.242, 4.876, 6.119], [7.015, 8.32, 11.722], [4.72, 2.538, 9.461], [5.216, 7.395, 13.342], [6.336, 0.711, 5.216], [5.823, 6.216, 10.921], [10.413, 5.167, 11.391], [6.229, 2.314, 7.255], [7.401, 5.988, 13.038], [2.033, 3.604, 12.515], [0.662, 1.818, 6.729], [0.393, 9.435, 6.122], [3.767, 2.085, 8.19], [6.037, 2.273, 5.658], [2.039, 2.406, 6.153], [8.977, 3.139, 7.927], [6.831, 1.205, 8.256], [1.768, 8.745, 11.947], [0.237, 0.528, 5.823], [6.647, 10.227, 7.635], [4.456, 2.57, 5.517], [3.451, 2.866, 6.772], [8.538, 8.768, 11.403], [1.895, 8.942, 5.68], [10.507, 6.444, 12.41], [9.952, 2.892, 6.644], [6.951, 3.549, 5.146], [3.434, 4.455, 7.055], [9.718, 8.455, 5.529], [8.378, 7.651, 6.064], [5.299, 4.055, 9.341], [1.818, 3.629, 9.816], [3.227, 8.516, 6.535], [8.77, 10.233, 11.93], [9.996, 5.86, 13.825], [3.346, 8.912, 12.421], [3.613, 6.975, 6.208], [7.994, 3.84, 11.08], [3.512, 5.187, 10.888], [6.135, 9.835, 6.138], [8.734, 6.0, 9.683], [0.512, 7.299, 8.973], [9.473, 7.626, 12.053], [0.296, 9.447, 7.735], [5.799, 5.492, 6.512], [8.428, 5.832, 14.336], [1.585, 9.175, 10.35], [1.581, 0.418, 21.057], [5.416, 9.173, 20.577], [8.88, 5.247, 17.732], [0.212, 0.422, 22.529], [1.254, 5.652, 16.836], [9.418, 2.168, 22.157], [1.58, 7.418, 21.055], [9.418, 9.167, 22.159], [3.596, 2.466, 16.133], [3.132, 7.625, 14.893], [4.529, 0.357, 17.566], [6.901, 9.039, 17.185], [5.461, 7.421, 22.536], [7.836, 7.2, 17.285], [8.273, 0.418, 22.585], [5.138, 5.627, 18.404], [2.693, 2.168, 20.773], [0.112, 5.851, 18.486], [5.209, 2.089, 13.724], [7.105, 0.67, 15.517], [0.213, 7.421, 22.53], [8.272, 3.919, 22.584], [4.165, 9.167, 22.16], [6.829, 7.419, 21.062], [1.629, 9.0, 16.834], [0.165, 5.674, 20.572], [5.148, 1.129, 15.395], [7.941, 2.169, 20.773], [3.754, 5.464, 16.928], [9.548, 9.68, 16.625], [7.61, 3.9, 16.905], [1.58, 3.919, 21.056], [5.384, 9.22, 18.448], [8.272, 7.418, 22.586], [5.461, 0.42, 22.534], [7.942, 5.67, 20.772], [1.449, 7.151, 12.233], [5.172, 2.157, 18.481], [7.943, 9.168, 20.773], [5.461, 3.92, 22.536], [4.165, 5.668, 22.162], [9.467, 7.609, 18.382], [6.08, 2.544, 16.761], [4.166, 2.167, 22.162], [8.054, 0.329, 17.293], [6.518, 7.288, 18.97], [0.166, 9.173, 20.573], [5.415, 5.673, 20.578], [4.163, 7.692, 18.03], [0.212, 3.92, 22.528], [3.02, 3.919, 22.584], [6.627, 0.52, 18.94], [1.093, 3.946, 18.901], [0.069, 1.985, 18.479], [3.861, 3.67, 18.677], [6.83, 0.418, 21.062], [6.497, 3.907, 18.88], [8.791, 2.325, 17.428], [6.45, 5.681, 16.929], [3.021, 0.418, 22.584], [2.611, 7.253, 16.776], [0.165, 2.173, 20.571], [2.694, 9.169, 20.769], [1.411, 0.466, 18.926], [9.417, 5.668, 22.158], [6.829, 3.919, 21.062], [5.414, 2.174, 20.578], [2.462, 3.868, 17.212], [1.451, 7.403, 18.896], [3.02, 7.418, 22.583], [0.275, 9.259, 18.33], [2.693, 5.669, 20.771], [2.018, 0.534, 15.948], [1.053, 2.426, 16.835], [2.913, 3.098, 14.278], [8.089, 4.394, 15.008], [6.661, 3.369, 12.848], [8.424, 1.759, 11.452], [0.91, 9.698, 12.886], [3.932, 0.72, 12.422], [10.415, 9.54, 14.718], [1.184, 1.366, 12.974], [9.41, 0.289, 18.822], [7.922, 0.154, 13.745]]}, "run_times": ["melt and quench of 2 cells with the learned potential PET-MAD, 64 runs (156 atoms): 2,082 to 5,046 s each on 4 vCPUs (AMD EPYC, Intel Xeon).", "r²SCAN relaxation, 124 runs (156 atoms): 103 to 966 s each on 16 vCPUs (AMD EPYC, Intel Xeon).", "HSE06 single point, 4 runs (156 atoms): 426 to 676 s each on 16 vCPUs (AMD EPYC, Intel Xeon)."]}